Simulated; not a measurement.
{"fragment": "SiHI2", "formula": "SiHI2", "covered_by": "acac*, 3 in the cell, or 1.9 a nm²", "abbreviations": {"acac": "acetylacetonate, C5H7O2"}, "face": "NiSi(111)", "about": "Part of a network of reactions for the thermal atomic layer deposition of NiSi on itself. The slab was cut from the crystal at rev-vdW-DF2's lattice (a = 5.156, b = 3.364, c = 5.600 Å), and is 8.2 Å thick, with its lowest 57% of atoms held and Ni and Si outermost. In rev-vdW-DF2 it had the lowest surface energy, by only 1 to 3%, of 39 endings of 9 low-index faces that aren't polar, each in its smallest cell, at chemical potentials midway between those of the film's equilibria with its two neighbouring solids. In rev-vdW-DF2's tests of this slab with Cl, CO and an adatom, a finer k-mesh than the energies' moved an energy of adsorption by up to 0.01 eV (0.8%), a wider cell (where the site was the same) by 0.009 eV (0.7%), and more held layers by 0.03 eV (2.3%), where the percentages are of those energies' mean size.", "method": "Plane-wave PAW DFT in our DFT code. rev-vdW-DF2 made the structures and vibrations, from starts that learned potentials proposed, and r²SCAN+rVV10, optB88-vdW and RPBE are single points on those structures. optB88-vdW is close kin to rev-vdW-DF2, so their agreement shows little. RPBE has no dispersion, so it binds large fragments too weakly, to the slab and to each other. A star marks what is adsorbed. Energies are electronic, with no zero-point energy unless they say so. PET-MAD ran with D3 dispersion. The slab is Ni56Si64, with its lowest 68 atoms held, in a cell of 1.54 nm² by 25 Å, with a dipole correction. Its k-mesh is 2×2 shifted for structures and 3×3 shifted for energies, which are extrapolated from a Gaussian smearing of 0.2 eV. Each energy had a search for lower electronic states. rev-vdW-DF2's also tested for a magnet, and the other methods have spin only where it found one. In a bond or a structure the slab's atoms are marked (s) and the layer's (l), and z is from the slab's highest atom under the layer alone. Atoms count as bonded within 1.22 times the sum of their covalent radii plus 0.1 Å, and hollows of different stacking aren't told apart. Wavenumbers are with the slab held still, so by the reduced mass the stretch of a bond to one of its atoms is too low, by up to about half where that atom is much the lighter. The layer is held still too, so the stretch of a heavy atom's bond to one of its light atoms can be several times too low. The layer's copies are spectators, and whatever the equation names is added to them. Every structure has that same count, which stay whole on the slab but are arranged anew, and its energy is taken against the layer alone, as its own search arranged it, which needn't be the lowest way. What is added can squeeze the spectators into the rest of a small cell, which can cost more than on a wide face at this coverage. Only a metal atom that is added, bare or in a complex, may bond to spectators, and not if one of its ligands is their like. Any other bond to one counts as another species, and so as another step. Whether such a layer would form, or last at a process's temperature, isn't tested here.", "the_layer_alone_in_rev-vdW-DF2": {"copies_by_their_bonds": {"C to 1 Ni; C to 1 Si; O to 1 Si (×2)": 2, "C to 1 Si (×2); O to 1 Ni; O to 1 Si": 1}}, "known_errors": ["Against 9 binding energies of H, O and small molecules on Ru, Rh and Ir, derived from measurements, the mean absolute error was 0.33 eV (29% of the mean size) in rev-vdW-DF2, 0.49 (43%) in r²SCAN+rVV10, 0.33 (29%) in optB88-vdW and 0.29 (25%) in RPBE. In rev-vdW-DF2, all of them were too strong. RPBE's error is mostly that of NH₃ and two alkanes, which it binds too weakly or not at all. In rev-vdW-DF2, 7 differences between them of over 0.2 eV (0.61 on average) were 25% off, and 100% had the right sign. So rev-vdW-DF2 missed our pass mark (0.2 eV and 25%, with differences under 50% off and 85% right in sign). Trends between faces are barely tested. No measured case had a halogen, a precursor or a large ligand, or was on Mo or a compound.", "That check is of clean faces. Among spectators only two values were checked, water's binding among O on Ru and CO's barrier to burning among O on Rh (with 0.44 of a layer, against the measured 0.5), and the mean absolute error was 0.18 eV (20% of the mean size) in rev-vdW-DF2, 0.33 (37%) in r²SCAN+rVV10, 0.18 (21%) in optB88-vdW and 0.27 (30%) in RPBE. These are too few for a pass.", "A lower arrangement may exist. A fragment that is no step's reactant has seldom had such a start.", "Of 161 random states and tops on covered faces, a search twice as long from another seed found one lower by over 0.1 eV for 29 (18%), by 1.12 eV at most, and only a higher one for 25. It found one for 1 of the 2 that had none.", "In 14 random cases with no spin in the narrower cells, VASP's r²SCAN+rVV10 gave the saddles' heights over their two ends within 0.008 eV of this program's on average (1.0% of their mean size), and 0.04 eV at worst."], "search": "The learned potential PET-MAD relaxed 64 starts, and then 32 changes to the lowest. Some were set aside, as it broke up (10 starts); it bonded to a spectator (3 starts). Another learned potential relaxed the lowest again. DFT relaxed 3 of the proposed structures.", "reaction": "2 HI(g) + SiH4(g) → SiHI2* + 2.5 H2(g)", "its_energy_eV": {"covered": {"rev-vdW-DF2": -2.49, "r²SCAN+rVV10": -2.62, "optB88-vdW": -2.63, "RPBE": -1.19, "range": "1.44 eV, 65% of their mean size (0.14 eV without RPBE)", "signs": "agree"}, "clean": {"rev-vdW-DF2": -2.79, "r²SCAN+rVV10": -2.93, "optB88-vdW": -2.8, "RPBE": -1.67}}, "rise_from_the_clean_face_eV": {"rev-vdW-DF2": 0.29, "r²SCAN+rVV10": 0.31, "optB88-vdW": 0.17, "RPBE": 0.48, "range": "0.31 eV, 99% of their mean size (0.14 eV without RPBE)", "signs": "agree"}, "in_rev-vdW-DF2": {"bonded": "Si to 1 Si", "bonded_on_the_clean_face": "Si to 1 Ni; I to 1 Si", "bonds_to_the_slab_Å": {"Si2–Si(s)": [2.41]}, "own_bonds_Å": {"I1–Si2": 2.53, "Si2–H3": 1.49, "Si2–I4": 2.51}, "bader_charge_e": -0.22, "bader_charges_e": {"I1": -0.43, "Si2": 1.3, "H3": -0.61, "I4": -0.49}, "work_function_eV": {"the_layer_alone": 3.85, "with_it": 4.13}, "wavenumbers_cm-1": "30 35 43 54 61 91 206 322 327 628 699 2139", "to_the_nearest_spectators_Å": ["I4–H(l) 2.87", "I4–H(l) 3.12", "I4–H(l) 3.37"], "structure_Å": "I1 0.00 0.00 2.99; Si2 2.21 0.99 2.27; H3 2.03 2.42 2.65; I4 3.79 0.09 4.00; Si(s) 3.03 0.50 0.05; H(l) 4.31 2.65 2.82; H(l) 5.01 -2.08 2.13; H(l) 2.73 -2.79 2.62"}, "notes": ["Some of the clean face's values are from a cell of another width."], "doubts": ["Some of these results are doubtful; see the notes after them."], "notes_on_the_results": {"doubts": ["In rev-vdW-DF2 1 of 5 starts of SiHI2* on the clean face didn't stay as they were. The lowest of those became SiI2* + H*, 0.13 eV below the given state, which may be short-lived."]}, "run_times": ["a search for a fragment's layers with the learned potential PET-MAD (190 atoms): 1,984 s on 16 vCPUs (AMD EPYC).", "anneals by molecular dynamics, and relaxations with a learned potential, and not DFT (162 atoms): 159 s on one shared H100.", "relaxations with a learned potential, and not DFT, 2 runs (162 to 166 atoms): 2 s each on one shared H100.", "rev-vdW-DF2 relaxation of a slab in our DFT code, 7 runs (162 to 166 atoms): 160 to 664 s each on 16 vCPUs (AMD EPYC, Intel Xeon).", "rev-vdW-DF2 single point on a slab in our DFT code, with a search for lower electronic states, 4 runs (162 to 166 atoms): 59 to 921 s each on 16 vCPUs (AMD EPYC, Intel Xeon).", "a search for a fragment's poses with the learned potential PET-MAD (124 atoms): 682 s on 16 vCPUs (AMD EPYC).", "a search for a fragment's poses among spectators with the learned potential PET-MAD (166 atoms): 1,057 s on 16 vCPUs (Intel Xeon).", "r²SCAN+rVV10 single point on a slab in our DFT code, with a search for lower electronic states, 2 runs (162 to 166 atoms): 350 to 455 s each on 16 vCPUs (AMD EPYC, Intel Xeon).", "optB88-vdW single point on a slab in our DFT code, with a search for lower electronic states, 2 runs (162 to 166 atoms): 77 to 93 s each on 16 vCPUs (AMD EPYC).", "RPBE single point on a slab in our DFT code, with a search for lower electronic states, 2 runs (162 to 166 atoms): 61 to 63 s each on 16 vCPUs (AMD EPYC).", "rev-vdW-DF2 force constants of an adsorbate by finite differences in our DFT code (166 atoms): 2,125 s on 16 vCPUs (Intel Xeon)."]}